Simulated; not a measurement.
{"formula": "GeAsSe", "space_group": "C2/m", "property": "point defect", "of": {"defect": "Br on Se's site"}, "method": {"name": "r²SCAN+rVV10 supercell at one k-point, searched from several starting structures in PBEsol, corrected for its size, and set against HSE06's band edges", "program": "VASP 6.6.1, with our DFT code for the band edges and the permittivity, and pydefect 0.10.1 for the correction", "known_error": "Twenty donors' levels were 0.15 eV from measured ones on average, but the seven deeper than 0.1 eV were 0.4 off and the worst 1.4; formation energies were 0.5 eV off for Schottky and Frenkel pairs, nearly all in halides, and a like calculation of neutral oxygen vacancies was 0.8 eV off."}, "notes": ["Charges from +1 to −1 were calculated, in a supercell of 48 atoms whose images lie 10.2 Å apart. There, at one mean-value k-point, away from Γ, VASP relaxed nine defect structures with PBEsol, and then, with r²SCAN+rVV10, the best at each charge that the defect held. A relaxation stops, often at its first step in the second functional, once it is predicted to gain under 4 meV more in the first or 8 meV in the second, and that gain is counted. One that runs out of steps may have up to 50 meV left. The size correction (after Kumagai and Oba) uses a static permittivity of 8.3 to 14.9 by axis.", "Br₂ is taken as no richer than at 1000 K and 1 bar, and all else is at 0 K.", "Only the nearest neighbours are listed, so longer bonds may be left out."], "caution": "Some of these results are doubtful; see the notes after them.", "values": {"host_band_gap_eV": 1.08, "stable_charges": [1, -1], "further_charges_may_be_stable": true, "transition_levels": [{"charges": "+1/-1", "above_valence_band_eV": 0.68, "below_conduction_band_eV": 0.41}], "formation_energy_with_fermi_level_at_valence_band_top_eV": {"+1": 0.7, "0": 1.38, "-1": 2.05}, "formation_energy_with_fermi_level_in_mid_gap_eV": 1.24, "growth_for_these_energies": {"favours_the_defect": "most", "chemical_potentials_from_elements_at_0_K_eV": {"Br": -1.08, "Se": -0.42}, "in_equilibrium_with": ["the phases into which the crystal would decompose, in its place", "Br₂ gas at 1000 K and 1 bar", "solid GeAs₂ from the Materials Project", "solid GeSe from Alexandria"]}, "capture_of_a_carrier": {"charge_before": -1, "captures": "hole", "zero_phonon_line_eV": 0.67, "relaxation_energy_eV": 0.2, "mean_phonon_energy_meV": 16, "huang_rhys_factor": null, "classical_barrier_to_nonradiative_capture_eV": 0.27, "emission_peak_if_radiative_eV": 0.47, "emission_width_at_300_K_eV": 0.25}}, "structure": {"cell": {"a": 11.511, "b": 3.84, "c": 6.773, "beta": 93.78}, "sites": [["Ge", "4i", 0.0514, 0, 0.2916], ["As", "4i", 0.4003, 0, 0.9192], ["Se", "4i", 0.1454, 0, 0.6151]], "relaxed_in": "r²SCAN+rVV10", "starting_structure": "a calculated one from the Alexandria database"}, "ground_state": {"method": "r²SCAN+rVV10", "program": "our DFT code", "energy_above_hull_meV_per_atom": 59, "magnetic_order": "none"}, "notes_on_the_results": {"notes": ["Aligned by the mean electrostatic potential, HSE06's valence-band top lies 0.22 eV below r²SCAN+rVV10's, and its conduction-band bottom 0.20 eV above r²SCAN+rVV10's, whose gap is 0.66 eV with the supercell's settings. Unless it is said below, a deep level stays put while those edges move, so its depth changes by that edge's shift.", "The level (+1/−1) takes more than one electron at once, but there the charge 0 lies 0.00 eV higher, so near that a negative U isn't shown.", "At a charge of +1, it has 2 Ge at 2.51 to 2.54 Å, where Se had 2 Ge at 2.38 Å. At a charge of −1, it has 1 Ge at 2.37 Å, where Se had 2 Ge at 2.38 Å (of which 1 Ge is now 3.86 Å away), and one Ge atom has moved 1.6 Å away from the defect's site.", "These energies put the crystal 36 meV per atom above its competing phases of other formulas, so it is taken as level with them, which narrows the chemical potentials' range or fixes them.", "At a charge of −1 the defect can capture a hole from the valence-band top, which frees 0.67 eV. The atoms then move, by 11.4 amu^½ Å in mass-weighted distance, and give 0.20 eV to phonons, so the emission peaks at 0.47 eV. By the forces that set off that motion, the phonons' mean energy is 16 meV, and so the Huang–Rhys factor is 13. That makes the band 0.13 eV wide at half its height in the cold, and 0.25 eV at 300 K. The two states' parabolas cross 0.27 eV up, which is the classical barrier to capture without light. Any error in HSE06's gap passes into these energies. This capture is at the level (0/−1), 0.67 eV above the valence-band top and 0.41 eV below the conduction-band bottom. That isn't among the levels above, since the state at a charge of 0 misses being stable by 0.00 eV where it comes nearest. In that state, with one unpaired electron and 59% of the atoms' spin on five Ge, two As and one Se, it has 2 Ge at 2.55 Å, where Se had 2 Ge at 2.38 Å. Stiff modes rule the phonons' mean energy, and far softer ones the atoms' motion, so that Huang–Rhys factor can't be trusted. In our tests in GaN, this method's emission peaks were 0.15 to 0.9 eV too low.", "The remaining notes are on the crystal's structure and ground state.", "The crystal lies 59 meV per atom above another structure of this formula, a measured one (COD 1524563) in space group Pnna.", "At its size, the gap in r²SCAN+rVV10 is typically 20 to 40% too narrow, by our tests, and can be under half the real one."]}, "run_times": {"this_property": ["Our DFT code, r²SCAN single point, 2 runs (6 atoms): 5 s (60 k-points) and 12 s (288 k-points) on 4 vCPUs (AMD EPYC).", "Our DFT code, r²SCAN single point with band energies (6 atoms, 162 k-points, bands at 235 k-points): 8 s on 16 vCPUs (AMD EPYC).", "Our DFT code, r²SCAN single point with band energies, 3 runs (6 atoms): from 8 s (162 k-points, bands at 15 k-points) to 12 s (162 k-points, bands at 50 k-points) on 4 vCPUs (AMD EPYC), summing to 30 s.", "Our DFT code, HSE06 single point with band energies (6 atoms, 108 k-points, bands at 6 k-points): 99 s on 16 vCPUs (AMD EPYC).", "Our DFT code, r²SCAN DFPT Γ-point phonons, permittivity and Born charges with their ground state (6 atoms, 288 k-points, further k-points of its own for the field's response): 87 s on 16 vCPUs (AMD EPYC).", "pydefect, finite-size charge corrections, 9 runs: 2 to 3 s each on 4 vCPUs (AMD EPYC), summing to 26 s.", "Its runs, timed or not, include those on the perfect crystal, and any on an element, but not those behind its hull of competing phases."]}}